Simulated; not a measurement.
{"formula": "KCdCl3", "space_group": "Pnma", "property": "surface energy and band edges", "of": {"face": "(0 0 1)", "termination": "Cl, with K at 0.52 Å beneath it as cut"}, "method": {"name": "r²SCAN+rVV10 on a slab, with HSE06 for the band edges that are marked so", "program": "dft", "known_error": "In our tests on ten faces, ionisation energies were on average 0.4 eV off in HSE06 and 0.8 in r²SCAN, and up to 1.1 and 1.7 too low (MgO), and seven faces' affinities 0.3 and 0.4 eV off on average, and up to 0.9 and 1.2; the surface energy is untested."}, "notes": ["The band edges are the crystal's own, and leave out the face's states in the gap.", "The cut breaks 17.3 K–Cl (3.19 to 3.28 Å) bonds per nm², for the two new faces together.", "The slab is bare and stoichiometric. A learned potential (PET-OMat) chose its cut and starting positions, from which r²SCAN+rVV10 relaxed it, with its middle held. A reconstruction may have been missed.", "The remaining notes are on the crystal's structure and ground state.", "The gap of a halide in r²SCAN+rVV10 is typically 25 to 35% too narrow, by our tests."], "structure": {"cell": {"a": 8.687, "b": 3.985, "c": 14.473}, "sites": [["K", "4c", 0.0766, 0.25, 0.1771], ["Cd", "4c", 0.3282, 0.25, 0.9441], ["Cl", "4c", 0.2034, 0.25, 0.7873], ["Cl", "4c", 0.3372, 0.25, 0.5104], ["Cl", "4c", 0.4776, 0.25, 0.1043]], "relaxed_in": "r²SCAN+rVV10", "starting_structure": "a calculated one from the Materials Project", "slab": {"atoms": 40, "thickness_A": 28.9, "surface_cell": {"a": 3.98, "b": 8.69, "gamma": 90.0}}}, "values": {"surface_energy_J_per_m2": 0.32, "ionisation_energy_eV": 7.16, "electron_affinity_eV": 2.88, "ionisation_energy_hse06_eV": 7.71, "electron_affinity_hse06_eV": 2.64, "gap_at_face_eV": 4.17, "filled_surface_states_above_valence_top_eV": 0.12, "tensile_surface_stress_averaged_over_directions_N_per_m": -0.1, "outer_atoms_move_out_from_slab_middle_A": {"Cl": -0.01}}, "ground_state": {"method": "r²SCAN+rVV10", "program": "dft", "energy_above_hull_meV_per_atom": 0, "magnetic_order": "none"}, "notes_on_the_results": {"notes": ["Another cut of this face gives 0.44 J/m²."]}, "run_times": {"this_property": ["The learned potential PET-OMat, first guess at the structure, which DFT may not use (20 atoms): 10 s on 4 vCPUs (AMD EPYC).", "The learned potential PET-OMat, screening and relaxations of candidate slabs, 3 runs (at most 128 atoms): from 33 s (1 face) to 6.0 min (14 faces) on 16 vCPUs, summing to 8.6 min.", "r²SCAN+rVV10 relaxation in a fixed cell, 8 runs (cell with vacuum): from 15 s (40 atoms, 5 k-points, 5 steps) to 52 s (40 atoms, 10 k-points, 6 steps) on 16 vCPUs, summing to 3.8 min.", "r²SCAN+rVV10 single point, 9 runs (cell with vacuum): from 9 s (40 atoms, 4 k-points) to 53 s (60 atoms, 12 k-points) on 16 vCPUs, summing to 3.7 min.", "r²SCAN+rVV10 single point, 6 runs (20 atoms): from 15 s (36 k-points) to 27 s (18 k-points, cell with vacuum) on 4 vCPUs (AMD EPYC), summing to 1.9 min.", "r²SCAN+rVV10 single point with band energies, 4 runs (cell with vacuum): from 64 s (60 atoms, 12 k-points, bands at 21 k-points) to 2.1 min (40 atoms, 18 k-points, bands at 26 k-points) on 16 vCPUs, summing to 5.9 min.", "r²SCAN+rVV10 single point with band energies, 2 runs (20 atoms, bands at 1 k-point): 10 s (18 k-points) and 13 s (24 k-points) on 4 vCPUs (AMD EPYC).", "HSE06 single point with band energies (20 atoms, 18 k-points, bands at 2 k-points): 23 s on 16 vCPUs (AMD EPYC).", "HSE06 single point, 4 runs (cell with vacuum): from 42 s (20 atoms, 8 k-points) to 75 s (40 atoms, 4 k-points) on 16 vCPUs, summing to 4.0 min.", "Together these used 7.2 vCPU-hours.", "These runs were for 4 cuts of its faces together."]}}